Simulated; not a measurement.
{"formula": "SrSiO3", "space_group": "P2_1/c", "property": "point defect", "of": {"defect": "F on O's site", "site": ["O", "4e", 0.3979, 0.629, 0.5471]}, "method": {"name": "r²SCAN supercell at one k-point, searched from several starting structures in PBEsol, corrected for its size, and set against HSE06's band edges", "program": "VASP 6.6.1, with our DFT code for the band edges and the permittivity, and pydefect 0.10.1 for the correction"}, "notes": ["The remaining notes are on the crystal's structure and ground state.", "The measured crystal that matches it was made under high pressure, and may be only metastable at normal pressure.", "A real form can lie above another if it is made at high pressure or temperature. DFT can also misrank two forms, as r²SCAN puts rutile above anatase, and hcp Co above bcc.", "The gap in r²SCAN is typically 20 to 30% too narrow, by our tests."], "caution": "Some of these results are doubtful; see the notes after them.", "structure": {"cell": {"a": 7.476, "b": 6.079, "c": 13.487, "beta": 117}, "sites": [["Sr", "4e", 0.2151, 0.0994, 0.1256], ["Sr", "4e", 0.2565, 0.5907, 0.3404], ["Si", "4e", 0.1586, 0.0881, 0.4081], ["Si", "4e", 0.4505, 0.6498, 0.1183], ["O", "4e", 0.0122, 0.6163, 0.8529], ["O", "4e", 0.0564, 0.176, 0.8997], ["O", "4e", 0.3072, 0.0898, 0.3441], ["O", "4e", 0.318, 0.0596, 0.5422], ["O", "4e", 0.3979, 0.629, 0.5471], ["O", "4e", 0.4333, 0.6737, 0.2312]], "relaxed_in": "r²SCAN", "starting_structure": "a measured one from the Crystallography Open Database"}, "values": {"host_band_gap_eV": 6.51, "stable_charges": null, "transition_levels": [{"charges": "+1/0", "above_valence_band_eV": null, "below_conduction_band_eV": null}, {"charges": "0/-1", "above_valence_band_eV": null, "below_conduction_band_eV": null}], "formation_energy_with_fermi_level_at_valence_band_top_eV": {"+1": -3.11, "0": null, "-1": 7.14}, "formation_energy_with_fermi_level_in_mid_gap_eV": 0.15, "growth_for_these_energies": {"favours_the_defect": "most", "chemical_potentials_from_elements_at_0_K_eV": {"F": -5.05, "O": -4.53}, "in_equilibrium_with": ["elemental Si", "solid SiO₂ from the Materials Project", "solid SrF₂ from the Materials Project"]}, "unpaired_electrons": {"+1": 0, "0": 1, "-1": 0}}, "ground_state": {"method": "r²SCAN", "program": "our DFT code", "energy_above_hull_meV_per_atom": 26, "magnetic_order": "none"}, "notes_on_the_results": {"notes": ["Charges from +1 to −1 were calculated, in a supercell of 80 atoms whose images lie 9.6 Å apart. There, at one mean-value k-point, away from Γ, VASP relaxed 13 defect structures with PBEsol, and then, with r²SCAN, the best at each charge that the defect held. A relaxation stops, often at its first step in the second functional, once it is predicted to gain under 4 meV more in the first or 8 meV in the second, and that gain is counted. One that runs out of steps may have up to 50 meV left. The size correction (after Kumagai and Oba) uses a static permittivity of 7.5 to 10.2 by axis. Of three sites it is on the one that is lowest at a charge of +1, by 0.29 and 1.56 eV in PBEsol. Its other charges were started only there, and on another site its levels may differ. Of the six sites that O has, only three were calculated.", "Aligned by the mean electrostatic potential, HSE06's valence-band top lies 0.81 eV below r²SCAN's, and its conduction-band bottom 0.22 eV above r²SCAN's, whose gap is 5.48 eV with the supercell's settings. Unless it is said below, a deep level stays put while those edges move, so its depth changes by that edge's shift.", "The charges' crossing (+1/−1) lies 5.13 eV above the valence-band top.", "At a charge of +1, it has 1 Si at 1.66 Å, where O had 1 Si at 1.59 Å. At a charge of −1, it has 3 Sr at 2.27 to 2.50 Å, 1 Si at 2.54 Å and 2 O at 2.57 to 2.64 Å, where O had 1 Si at 1.59 Å and 1 Sr at 2.50 Å, and lies 1.8 Å off the site. At a charge of 0 the defect has the localised electron. 34% of its orbital is on one Si, with 32% in all on two O and 16% on one F nearby. The Si's 3 bonds to O, of 1.56 to 1.63 Å, lengthen by between 0.05 and 0.12 Å, and its bond to F, of 1.66 Å, lengthens by 0.18 Å. The Si moves 0.38 Å relative to those neighbours.", "The following capture's numbers are only for information, and aren't settled, since the energy of one of its two charges isn't. At a charge of 0 the defect can capture a hole from the valence-band top, which frees 5.01 eV. The atoms then move, by 5.3 amu^½ Å in mass-weighted distance, and give 3.41 eV to phonons, so the emission peaks at 1.60 eV. Of that relaxation, 0.44 eV is the correction for the cell's size, mostly for the ions' polarisation beyond it. The motion and its forces are only those within the cell. By the forces that set off that motion, the phonons' mean energy is 50 meV, and so the Huang–Rhys factor is 68. That makes the band 0.97 eV wide at half its height in the cold, and 1.13 eV at 300 K. The two states' parabolas cross 0.19 eV up, which is the classical barrier to capture without light. Any error in HSE06's gap passes into these energies.", "At a charge of 0 the electron is loosely trapped. In our tests such ones came out up to 1.1 eV deeper than in HSE06, so that charge's energy and levels aren't settled.", "These numbers aren't settled, and are only for information. The charges that came out stable are +1, 0 and −1. With the Fermi level at the valence-band top, the formation energy came out at 1.91 eV at a charge of 0. A localised carrier's energy is from an orbital of the distorted cell without it, and moves with its band edge from r²SCAN to HSE06. Counted from the valence-band top, the runs put the level (+1/0) at 5.01 eV and the level (0/−1) at 5.24 eV.", "F₂ and O₂ are taken as no richer than at 1000 K and 1 bar, and all else is at 0 K. With the Fermi level less than 3.11 eV above the valence-band top its energy is below zero, so it would form until it had pushed the Fermi level back.", "Only the nearest neighbours are listed, so longer bonds may be left out. HSE06 often makes so wide a gap too narrow, by a few tenths of an eV or, in the widest, by over 2 eV, so levels may lie further from one edge or both than is given, and one just inside the true gap may be missed. The edges' error also passes into the formation energies of charged states, and of those with a shallow or localised carrier.", "The remaining notes are on the crystal's structure and ground state.", "The crystal lies 26 meV per atom above another structure of this formula, a measured one (COD 2006166) in space group C2/c."], "on_the_method": {"known_error": "Twenty donors' levels were 0.15 eV from measured ones on average, but the seven deeper than 0.1 eV were 0.4 off and the worst 1.4; formation energies were 0.5 eV off for Schottky and Frenkel pairs, nearly all in halides, and a like calculation of neutral oxygen vacancies was 0.8 eV off."}}, "run_times": {"this_property": ["Our DFT code, r²SCAN single point (40 atoms, 18 k-points): 12 s on 4 vCPUs (AMD EPYC 9R45).", "Our DFT code, HSE06 single point with band energies (40 atoms, 12 k-points, bands at 1 k-point): 93 s on 16 vCPUs (Intel Xeon).", "Our DFT code, r²SCAN single point with band energies (40 atoms, 36 k-points, bands at 4 k-points): 27 s on 4 vCPUs (Intel Xeon 6975P-C).", "Our DFT code, r²SCAN DFPT Γ-point phonons, permittivity and Born charges with their ground state (40 atoms, 18 k-points, further k-points of its own for the field's response): 2.2 min on 16 vCPUs (AMD EPYC).", "pydefect, finite-size charge corrections, 19 runs: 2 to 3 s each on 4 vCPUs, summing to 43 s.", "Its runs, timed or not, include those on the perfect crystal, and any on an element, but not those behind its hull of competing phases."]}}